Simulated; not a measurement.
{"formula": "BaSrB2O5", "space_group": "P2_1/c", "property": "relaxed structure and formation energy", "method": {"name": "r²SCAN", "program": "dft", "known_error": "On oxides and halides in our tests, it missed measured formation enthalpies by 0.07 eV per atom and volumes by 1% on average. Its competing phases and elements may have used any of our builds. Put on one zero, their energies agreed within 0.13 meV per atom in nine of ten, but about one magnetic run in fifty ended in another state."}, "notes": ["A learned potential took the relaxation's first steps, and DFT finished it. No distortion of lower symmetry was looked for, except any that an order of spins or orbitals brings, so the crystal may be unstable against one.", "The hull is built from a list of measured and predicted phases of these elements, in the same method. Most of those were relaxed by a learned potential and then loosely by DFT, which in a few left the potential's cell as it was.", "A label such as Ba1 counts that element's sites, in the structure's order.", "The formation energy is relative to bcc Ba, fcc Sr (ferromagnetic in r²SCAN, unlike the real metal; the moments lower that metal by about 8 meV per Sr atom), α-rhombohedral B and O₂ molecules.", "Our list of phases has no other structure of this formula, so none was compared.", "The gap in r²SCAN is typically 20 to 30% too narrow, by our tests."], "values": {"formation_energy_eV_per_atom": -3.011, "energy_above_hull_meV_per_atom": 0, "cohesive_energy_eV_per_atom": 6.39, "band_gap_eV": 4.95, "gap_is_direct": true, "least_direct_gap_eV": 4.95, "density_g_per_cm3": 4.09, "volume_Å3_per_atom": 14.72, "magnetic_order": "none", "dimensions_of_bonding": 3, "is_polar": false, "nearest_neighbours_Å": {"B–O": 1.35, "Sr–O": 2.46, "Ba–O": 2.68}, "neighbours": {"Ba1 and Ba2": "8 O at 2.68 to 3.15 Å [1 more O at 3.54 to 3.63 Å]", "Sr1 and Sr2": "6 O at 2.46 to 2.55 Å [SrO₆ octahedron, angles 75 to 113°]", "B1, B2, B3 and B4": "3 O at 1.35 to 1.46 Å", "O1": "2 B at 1.43 and 1.46 Å (120° apart) and 2 Ba at 2.87 and 2.98 Å", "O2, O3, O8 and O9": "1 B at 1.35 to 1.36 Å, 2 Sr at 2.46 to 2.55 Å and 1 Ba at 2.79 to 3.12 Å", "O4, O5, O6 and O7": "1 B at 1.35 to 1.36 Å, 1 Sr at 2.48 to 2.52 Å and 2 Ba at 2.68 to 2.85 Å", "O10": "2 B at 1.43 and 1.45 Å (119° apart) and 2 Ba at 2.75 and 3.15 Å"}, "shortest_distances_of_other_pairs_Å": {"Ba–B": 3.15, "Sr–Sr": 3.84, "Ba–Sr": 3.98}, "lowest_mixture_of_other_formulas": [{"formula": "BaB2O4", "space_group": "P2_1/c", "share_of_atoms": 0.389, "formation_energy_eV_per_atom": -2.903, "structure_is_from": "our own calculations"}, {"formula": "Sr3(BO3)2", "space_group": "R-3c", "share_of_atoms": 0.306, "formation_energy_eV_per_atom": -3.097, "structure_is_from": "the Materials Project"}, {"formula": "Ba2Sr(BO3)2", "space_group": "C2/m", "share_of_atoms": 0.306, "formation_energy_eV_per_atom": -3.052, "structure_is_from": "OQMD"}], "energy_above_that_mixture_meV_per_atom": -3}, "structure": {"cell": {"a": 6.88, "b": 20.963, "c": 8.287, "beta": 117.54}, "sites": [["Ba", "4e", 0.0014, 0.221, 0.2571], ["Ba", "4e", 0.4715, 0.0353, 0.2347], ["Sr", "4e", 0.0252, 0.5815, 0.7906], ["Sr", "4e", 0.4854, 0.1636, 0.733], ["B", "4e", 0.1398, 0.0722, 0.3907], ["B", "4e", 0.1422, 0.5578, 0.4334], ["B", "4e", 0.3589, 0.6874, 0.1139], ["B", "4e", 0.3543, 0.1868, 0.0635], ["O", "4e", 0.0513, 0.0885, 0.1989], ["O", "4e", 0.1208, 0.1179, 0.4975], ["O", "4e", 0.2313, 0.5793, 0.6077], ["O", "4e", 0.2265, 0.5081, 0.38], ["O", "4e", 0.247, 0.0161, 0.4465], ["O", "4e", 0.2718, 0.7467, 0.0868], ["O", "4e", 0.2649, 0.2385, 0.1017], ["O", "4e", 0.2646, 0.1567, 0.9005], ["O", "4e", 0.3601, 0.6475, 0.9858], ["O", "4e", 0.4456, 0.6616, 0.2967]], "relaxed_in": "r²SCAN", "before_relaxation": {"source": "a guess, made by putting other elements into another crystal's structure, and relaxing or resizing it with learned potentials", "space_group": "P2_1/c", "cell": {"a": 6.904, "b": 21.045, "c": 8.356, "beta": 117.97}, "sites": [["Ba", "4e", 0.005, 0.2197, 0.2644], ["Ba", "4e", 0.4716, 0.034, 0.237], ["Sr", "4e", 0.0184, 0.5819, 0.7831], ["Sr", "4e", 0.492, 0.1647, 0.741], ["B", "4e", 0.1428, 0.0708, 0.3945], ["B", "4e", 0.1432, 0.5579, 0.431], ["B", "4e", 0.3534, 0.6871, 0.1033], ["B", "4e", 0.358, 0.1867, 0.0716], ["O", "4e", 0.0474, 0.089, 0.2046], ["O", "4e", 0.1336, 0.1151, 0.5076], ["O", "4e", 0.2266, 0.5797, 0.6037], ["O", "4e", 0.2304, 0.5082, 0.3826], ["O", "4e", 0.245, 0.0138, 0.4418], ["O", "4e", 0.2656, 0.746, 0.0793], ["O", "4e", 0.2674, 0.2387, 0.1056], ["O", "4e", 0.2743, 0.1568, 0.9093], ["O", "4e", 0.3505, 0.6484, 0.9729], ["O", "4e", 0.4462, 0.6606, 0.2846]]}}, "notes_on_the_results": {"notes": ["Through its 8 O, each Ba shares edges with 2 Ba, 2 Sr and 3 B, and corners with 2 Ba, 4 Sr and 4 B. Through its 6 O, each Sr shares edges with 2 Ba and 2 Sr, and corners with 4 Ba and 6 B. Through their 3 O, B1 and B3 each share edges with 2 Ba, and corners with 1 Ba, 3 Sr and 1 B (B–O–B 119 to 120°). Through their 3 O, B2 and B4 each share an edge with 1 Ba, and corners with 3 Ba, 3 Sr and 1 B (B–O–B 119 to 120°).", "The BaB₂O₄ in the mixture lies 8 meV per atom below a measured form, which is in space group R3c (COD 2015570).", "The relaxed crystal is itself among the listed phases, one built by analogy with a form of BaCaB₂O₅.", "No moments survive from a start with parallel spins.", "The band gap is direct, at Γ. The valence bands are as high at a point near k = (0.27, 0, −0.29), to within 0.01 eV. Here k is in the reciprocal axes of the conventional cell."]}, "run_times": {"relaxation_and_ground_state": ["The learned potential PET-MAD, first guess at the structure, which DFT may not use (72 atoms): 17 s on 4 vCPUs (Intel Xeon).", "r²SCAN single point, 2 runs (72 atoms): 24 s (10 k-points, spin-polarised) and 36 s (48 k-points) on 16 vCPUs (AMD EPYC).", "r²SCAN relaxation (72 atoms, 10 k-points, 7 steps): 28 s on 16 vCPUs (AMD EPYC).", "r²SCAN single point with band energies, 2 runs (72 atoms, 10 k-points): 40 s (bands at 31 k-points) and 54 s (bands at 43 k-points) on 16 vCPUs (AMD EPYC).", "Together these used 50 vCPU-minutes."]}}